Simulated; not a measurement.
{"formula": "CsLiSO4", "space_group": "Pnma", "property": "the elastic constants, and the bulk, shear and Young's moduli", "method": {"name": "small strains, starting from the crystal as relaxed in AM05", "program": "VASP 6.6.1", "run_in": "AM05", "as_run": ["VASP strained the relaxed crystal, in AM05."], "in_general": "The cell is strained slightly along each independent direction, its atoms are relaxed, and the elastic constants are read from the stresses, in the ground state's own method and magnetic order. The moduli are Hill's means for a dense polycrystal at 0 K. They say how a perfect crystal gives at first, and nothing of when it yields or breaks. Our DFT code, VASP or ABINIT gives the forces and stresses, and our own scripts fit the constants to them. Outside our DFT code they also relax the atoms, and they correct VASP's stress for its cutoff."}, "notes": ["VASP strained the relaxed crystal, in AM05."], "caution": "Some of these results are doubtful; see the notes after them.", "values": {"bulk_modulus_in_GPa": null, "shear_modulus_in_GPa": null, "Young's_modulus_in_GPa": null}, "structure": {"cell": {"a": 8.891, "b": 5.493, "c": 9.65}, "sites": [["Cs", "4c", 0.0098, 0.25, 0.2075], ["Li", "4c", 0.3299, 0.25, 0.9112], ["S", "4c", 0.2121, 0.25, 0.5766], ["O", "4c", 0.0466, 0.25, 0.5912], ["O", "4c", 0.2842, 0.25, 0.7153], ["O", "8d", 0.2377, 0.5297, -0.001]], "relaxed_in": "AM05", "starting_structure": "a measured one from the Crystallography Open Database"}, "notes_on_the_results": {"notes": ["Stiffness: a strain of about 1% moves atoms by up to 0.41 Å, and that cell ends about 2 meV per atom below the relaxed crystal. So the crystal is unstable, or only a small barrier keeps it from a lower structure, and there are no reliable elastic constants. Atoms of the site O2 move furthest, one of them roughly along [120], under the strain ε₁ = +1%, ε₄ = +1.5% (x along a and y in the plane of a and b).", "A linear fit to the stresses all the same gives, in GPa, C₁₁ = 31.9, C₁₂ = 14.0, C₁₃ = 15.3, C₂₂ = 55.6, C₂₃ = 27.2, C₃₃ = 51.6, C₄₄ = 9.7, C₅₅ = 12.0, C₆₆ = 8.9 (atoms relaxed under strains of about 1%, x along a and y in the plane of a and b). Hill's mean of those gives a bulk modulus of 26.5 GPa and a shear modulus of 11.3 GPa. These numbers may be far off, and don't count as results.", "That fit includes the lower structure's stress, so its numbers aren't this crystal's."]}, "run_times": {"this_calculation": ["The learned potential PET-OMat, finite-difference Hessian to precondition DFT's relaxation, 6 runs (28 atoms): 13 to 15 s each on 4 vCPUs (AMD EPYC), summing to 84 s.", "VASP, AM05 relaxation in a fixed cell for the elastic constants, 5 runs (28 atoms, 54 k-points): from 4.5 min (3 steps) to 2.5 h (23 steps) on 32 vCPUs, summing to 4.1 h.", "VASP, AM05 relaxation in a fixed cell for the elastic constants, unconverged (28 atoms, 54 k-points, 26 steps): 3.7 h on 32 vCPUs (AMD EPYC).", "VASP, AM05 single point for the elastic constants (28 atoms, 54 k-points): 2.5 min on 32 vCPUs (AMD EPYC).", "Together these used 254 vCPU-hours."]}}